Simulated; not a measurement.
{"material": "amorphous Ta₇₂Ga₁₇Hf₁₁ oxide", "family": "optical oxide films and glasses", "design": {"base": "Ta", "second": "Ga", "second_percent": 17, "third": "Hf", "third_percent": 11, "fourth": null, "fourth_percent": 0}, "nominal_atomic_percent": {"Ga": 5.19, "Hf": 3.36, "O": 69.47, "Ta": 21.98}, "method": "The learned potential PET-MAD-S 1.6 cooled 6 melts of about 100 atoms (starting temperature 4200 to 4400 K) at 93 to 98 K/ps, with its pressure corrected to DFT's, to 45% of their starting temperature, and then to 300 K in a few ps. r²SCAN+rVV10 then relaxed each glass's atoms and volume at 0 K. Springs kept the hot anions from pairing. So fast a quench leaves more disorder than a real glass has, and the composition may really crystallise or unmix. VASP then calculated the cells in r²SCAN+rVV10 at one k-point, without spin. A learned potential proposes how the ions follow a strain or a field, and directions in which it slides are pinned. That can leave one cell's modulus a fifth too high. The moduli are Voigt's averages, an upper bound. Neighbours are counted within 1.32 times the cation's usual distance to its three nearest anions, and their means are over the cations. The mean bond length averages each kind of bond's median. The formation energy is from the elements' crystals and molecules, with no correction. The electrons' responses are plain r²SCAN's. The spectrum is of independent electrons on a finer mesh, with the empty bands raised by HSE06's shift. Tauc's line is fitted where α is 30,000 to 200,000 per cm, and no gap is given where it ends well below the cells' lowest transitions. The index is at 633 nm, from ε∞ in a finite field, with that spectrum's dispersion.", "check_against_measurements": {"summary": "Against measurements on dense films and bulk glasses of oxides and oxynitrides, this method's mean error, and its root-mean-square error in a change, were: density 1% low and 5% (45 cases); Young's modulus 18% low and 21% (29 cases); index 1% high and 3% (34 cases); dielectric constant κ 3% low and 37% (76 cases); Tauc gap 13% low and 23% (31 cases, and 1 with no value). Over amorphous materials of all sorts, they were 1% high and 2% for 50 bond lengths, and 1% high and 13% for 53 coordination numbers. No formation energy or thermal conductivity was compared.", "properties": {"density": {"bar": "met", "least_change_taken_as_resolved": "12%"}, "Young's modulus": {"bar": "missed, with an error in a change of 21% (23% among films), against a bar of 11% and 64% for predicting no change", "least_change_taken_as_resolved": "26%"}, "refractive index": {"bar": "missed, with an error in a change of 4.1% among films, against a bar of 3.5% and 19% for predicting no change", "least_change_taken_as_resolved": "7%"}, "dielectric constant κ": {"bar": "missed, with an error in a change of 37% (45% among films), against a bar of 15% and 90% for predicting no change", "least_change_taken_as_resolved": "57%"}, "Tauc gap": {"bar": "missed, with an error in a change of 23%, against a bar of 9% and 39% for predicting no change", "least_change_taken_as_resolved": "26%"}, "mean bond length": {"bar": "missed, with an error in a change of 2.7% among films, against a bar of 2% and 22% for predicting no change", "least_change_taken_as_resolved": "4%"}, "mean coordination number": {"bar": "missed, with an error in a change of 13% (15% among films), against a bar of 10% and 69% for predicting no change", "least_change_taken_as_resolved": "17%"}}}, "density_g_per_cm3": {"mean": 7.374, "standard_error": 0.135, "cells": 6}, "youngs_modulus_gpa": {"mean": 93.555, "standard_error": 4.394, "cells": 6}, "refractive_index": {"mean": 2.042, "standard_error": 0.019, "cells": 4}, "static_dielectric_constant": {"mean": 15.968, "standard_error": 0.396, "cells": 4}, "tauc_gap_ev": {"mean": 4.74, "standard_error": 0.053, "cells": 4}, "mean_coordination": {"mean": 5.571, "standard_error": 0.066, "cells": 6}, "mean_bond_length_angstrom": {"mean": 1.975, "standard_error": 0.006, "cells": 6}, "formation_energy_ev_per_atom": {"mean": -2.951, "standard_error": 0.01, "cells": 6}, "neighbours": {"Ga": {"O": {"number": 4.387, "median_distance_angstrom": 1.862}}, "Hf": {"O": {"number": 6.45, "median_distance_angstrom": 2.116}}, "O": {"Ga": {"number": 0.325, "median_distance_angstrom": 1.862}, "Hf": {"number": 0.308, "median_distance_angstrom": 2.116}, "Ta": {"number": 1.814, "median_distance_angstrom": 1.972}}, "Ta": {"O": {"number": 5.714, "median_distance_angstrom": 1.972}}}, "spectrum": {"note": "Near and below the gap it includes the defect states that so fast a quench leaves.", "photon_energy_ev": [3.7, 4.2, 4.7, 5.2, 5.7, 6.2, 6.7, 7.2, 7.7], "epsilon_2": [0.0, 0.0, 0.016, 0.477, 1.871, 3.631, 4.752, 5.141, 5.002]}, "notes_on_the_results": {"remarks": ["HSE06's highest filled and lowest empty levels at Γ, which may be a defect's, lie 4.86, 4.79, 4.86, 4.55 eV apart in the cells. It puts the six levels on each side of the gap 1.07 eV further apart, on average, than r²SCAN does.", "Tauc's line is fitted to the cells' mean r²SCAN spectrum of independent electrons, raised by that much, where α is 30,000 to 200,000 cm⁻¹. α first reaches 10,000 cm⁻¹ at 4.90 eV and 100,000 cm⁻¹ at 5.40 eV.", "The cells' own indices are 2.066, 2.079, 2.028, 1.995, and those cells' mean density is 7.272 g/cm³."]}, "run_times": ["melt and quench on the learned potential PET-MAD-S 1.6, 6 runs (98 to 102 atoms): 5,627 to 9,363 s each on 4 vCPUs (AMD EPYC).", "r²SCAN+rVV10 relaxation in VASP, 6 runs (98 to 102 atoms): 803 to 2,530 s each on 16 vCPUs (AMD EPYC, Intel Xeon).", "r²SCAN response to a field in VASP, 4 runs (98 to 102 atoms): 1,320 to 1,817 s each on 16 vCPUs (Intel Xeon).", "r²SCAN+rVV10 force constants in VASP, 4 runs (98 to 102 atoms): 923 to 1,598 s each on 16 vCPUs (AMD EPYC, Intel Xeon).", "r²SCAN+rVV10 elastic constants in VASP, 6 runs (98 to 102 atoms): 1,711 to 2,805 s each on 16 vCPUs (AMD EPYC, Intel Xeon).", "HSE06 levels in VASP, 4 runs (98 to 102 atoms): 269 to 382 s each on 16 vCPUs (Intel Xeon).", "r²SCAN optical spectrum in VASP, 4 runs (98 to 102 atoms): 473 to 681 s each on 16 vCPUs (Intel Xeon)."]}